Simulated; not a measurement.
{"formula": "V13Mn2", "space_group": "P-1", "property": "magnetic moments under pressure", "method": {"name": "r²SCAN, from cells of slightly less and more volume with the shape and atoms relaxed, at 0 K", "program": "dft", "known_error": "In our tests of r²SCAN on three strongly magnetic metals, the net moment's fall with pressure was within 12% of the measured one in two of them, but three times too small in YFe₂, and in 29 crystals whose d ln m/d ln V was 1 or more, another meta-GGA found no magnetic order in half, and typically differed by a factor of two in the rest."}, "caution": "The crystal's structure or ground state is in some doubt; see the notes after the results.", "values": {"log_moment_slope_with_log_volume": 22.0, "hydrostatic_bulk_modulus_GPa": 151}, "structure": {"cell": {"a": 4.898, "b": 6.613, "c": 6.608, "alpha": 66.26, "beta": 81.69, "gamma": 81.45}, "sites": [["V", "1a", 0, 0, 0], ["V", "2i", 0.0646, 0.7275, 0.4033], ["V", "2i", 0.1954, 0.207, 0.1946], ["V", "2i", 0.2675, 0.9377, 0.5982], ["V", "2i", 0.3215, 0.6637, -0.0001], ["V", "2i", 0.4146, 0.4027, 0.3923], ["V", "2i", 0.4617, 0.1397, 0.8002], ["Mn", "2i", 0.1335, 0.4673, 0.799]], "relaxed_in": "r²SCAN", "starting_structure": "a calculated one from the Alexandria database"}, "ground_state": {"method": "r²SCAN", "program": "dft", "energy_above_hull_meV_per_atom": 14, "magnetic_order": "ferrimagnetic"}, "notes_on_the_results": {"notes": ["With 2% less and more volume (steps of 0.02 in ln V), and the shape and atoms relaxed, in the same magnetic order, the pressure changes by +3.45 and −2.60 GPa, which is a bulk modulus of 151 GPa. Each 1% of volume changes a by 0.29%, b by 0.41% and c by 0.33%, and the angles too.", "The integral of the spin density's size, which is 0.48 μB per atom, changes by −41.58% when squeezed and by +46.29% when stretched, so d ln m/d ln V is 21.97. The net moment changes by −0.832 and +0.563 μB per formula unit.", "The remaining notes are on the crystal's structure and ground state.", "DFT often gives a metal weak moments that the real one lacks, so this one's may not be real."]}, "run_times": {"this_property": ["r²SCAN relaxation in a fixed cell, 13 runs (15 atoms, 480 k-points, spin-polarised): from 2.6 min (4 steps) to 5.3 min (3 steps) on 16 vCPUs, summing to 47 min."]}}